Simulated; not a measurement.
{"formula": "YMgCu2Ga2", "space_group": "P-3m1", "property": "plasma frequency and Fermi velocity", "method": {"name": "r²SCAN", "program": "The DFT code and BoltzTraP2 26.3.1", "known_error": "In our tests on 28 metals, its plasma frequencies missed the measured ones by 13% in the median and were mostly too high, most of all in the magnets Fe and FeSn, at 1.7 and 2.6 times the measured."}, "notes": ["BoltzTraP2 interpolated the bands from 656 irreducible k-points. The sums over the Fermi surface are at 300 K, without spin–orbit coupling. The plasma frequency is Drude's, unscreened. All electrons are taken to have one mean free path λ, which isn't calculated. Correlations that make electrons heavier are left out."], "values": {"plasma_frequency_eV": 5.68, "rms_fermi_velocity_1e5_m_per_s": 6.82, "resistivity_times_mean_free_path_1e-16_ohm_m2": 10.8, "lowest_plasma_frequency_eV": 4.73, "highest_plasma_frequency_eV": 6.09, "resistivity_times_mean_free_path_along_best_axis_1e-16_ohm_m2": 9.64, "resistivity_times_mean_free_path_along_worst_axis_1e-16_ohm_m2": 14.4}, "structure": {"cell": {"a": 4.213, "c": 6.773}, "sites": [["Y", "1a", 0, 0, 0], ["Mg", "1b", 0, 0, 0.5], ["Cu", "2d", "1/3", "2/3", 0.3051], ["Ga", "2d", "1/3", "2/3", 0.7195]], "relaxed_in": "r²SCAN", "starting_structure": "a calculated one from the Alexandria database"}, "ground_state": {"method": "r²SCAN", "program": "dft", "energy_above_hull_meV_per_atom": 34, "magnetic_order": "none"}, "notes_on_the_results": {"notes": ["The plasma frequency is 6.09 eV in the ab plane and 4.73 along c, with a root mean square of 5.68. On their own k-mesh, these sums have 0.46 states per eV and atom at the Fermi level.", "The resistivity times λ is 9.64 × 10⁻¹⁶ Ω m² in the ab plane and 14.4 along c, with a harmonic mean of 10.8."]}, "run_times": {"this_property": ["r²SCAN single point with band energies, 4 runs (6 atoms, 450 k-points): from 13 s (bands at 94 k-points) to 23 s (bands at 320 k-points) on 4 vCPUs (AMD EPYC), summing to 71 s.", "r²SCAN single point with band energies (6 atoms, 450 k-points, bands at 656 k-points): 9 s on 16 vCPUs (AMD EPYC).", "BoltzTraP2, band interpolation and Boltzmann transport, 3 runs (6 atoms, 5 bands): from 9 s (231 irreducible k-points) to 10 s (656 irreducible k-points) on 4 vCPUs (AMD EPYC), summing to 29 s.", "Together these used 9.1 vCPU-minutes."]}}